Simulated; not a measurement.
{"formula": "ScHf2Co3", "space_group": "P-3m1", "property": "orbital make-up of the electronic states", "method": {"name": "r²SCAN, with Löwdin's projections of the states", "program": "our DFT code", "known_error": "In our tests on 61 crystals, our DFT code and VASP agreed within 0.05 eV on a centre and 1 point on a share nine times in ten, but another choice of orbitals often changes a share by 10 to 60% of itself, and typically moves a centre by 0.1 eV, or by 0.3 for an early metal's d and 0.7 for a metal's p."}, "notes": ["Our DFT code projects the states on free atoms' orbitals, made orthogonal by Löwdin's method, and our own script averages over energy, so counts and shares are approximate.", "A shell's centre is the mean energy of the middle 80% of its filled states, over all its element's atoms, and its marks are the means around their 10% and 90% points. Its count includes its share of the bonds, so a formally empty shell has one too.", "Energies are from the Fermi level, and states are counted down to −12 eV, or −17 for Sc 3d and Hf 5d. A shell may have gaps between its marks, so its centre is a mean and needn't be a level. Weight in a distant band can pull a mark far out, and the centre too.", "Densities of states are of both spins, and are converged to about 5%, except beside narrow peaks and in dips. Those at the Fermi level are averaged over about 0.1 eV, so beside a steep edge they take in its tail.", "The rest of the states lies in shells that aren't named, such as most elements' outer s, or in no orbital, as between the atoms. Most metals' empty p shells aren't projected on, so their neighbours' counts and shares take in part of that weight.", "The d shell of Sc is wide enough to take in part of the neighbours' states, so its weight in the filled states and at the Fermi level can be too high.", "These states are calculated without spin–orbit coupling, which would split Hf 5d.", "The remaining notes are on the crystal's structure and ground state.", "r²SCAN puts the magnetic metals Cr, Fe and Co too low in energy beside many of their compounds, so one that has been made can seem unstable, most of all where that element is among its competing phases.", "r²SCAN can give a metal moments that are too large, or that the real one lacks, and can choose the wrong order."], "values": {"filled_shells": {"Sc 3d": {"electrons_per_atom": 1.9, "centre_eV": -2.11, "lower_mark_eV": -4.0, "upper_mark_eV": -0.7}, "Hf 5d": {"electrons_per_atom": 3.2, "centre_eV": -2.45, "lower_mark_eV": -4.2, "upper_mark_eV": -0.8}, "Co 3d": {"electrons_per_atom": 7.8, "centre_eV": -2.21, "lower_mark_eV": -3.5, "upper_mark_eV": -1.1}}, "states_at_the_fermi_level_per_eV_per_atom": 0.4, "mean_states_per_eV_per_atom_in_ranges_from_the_fermi_level": {"−1.5 to 0 eV": 0.97, "−0.3 to 0 eV": 0.38, "0 to 0.3 eV": 0.36, "0 to 1.5 eV": 0.75}, "shares_at_the_fermi_level_percent": {"Hf 5d": 38, "Co 3d": 21, "Sc 3d": 12, "the rest": 28}, "states_at_the_fermi_level_per_eV_per_atom_of_its_element": {"Sc 3d": 0.29, "Hf 5d": 0.46, "Co 3d": 0.17}}, "structure": {"cell": {"a": 4.464, "c": 10.936}, "sites": [["Sc", "2d", "1/3", "2/3", 0.1652], ["Hf", "1a", 0, 0, 0], ["Hf", "1b", 0, 0, 0.5], ["Hf", "2d", "1/3", "2/3", 0.6696], ["Co", "2c", 0, 0, 0.2528], ["Co", "2d", "1/3", "2/3", 0.4199], ["Co", "2d", "1/3", "2/3", 0.917]], "relaxed_in": "r²SCAN", "starting_structure": "a calculated one from the Alexandria database"}, "ground_state": {"method": "r²SCAN", "program": "our DFT code", "energy_above_hull_meV_per_atom": 3, "magnetic_order": "ferromagnetic"}, "notes_on_the_results": {"notes": ["Within 1.5 eV of the Fermi level the density of states, per eV and atom and averaged over about 0.1 eV, is highest (1.98) at +1.35 eV. Within 1.5 eV of the Fermi level it is lowest (0.35) at +0.20 eV."]}, "run_times": {"this_property": ["Our DFT code, r²SCAN single point with density of states (12 atoms, 324 k-points, 1,734-point k-mesh for the density of states, spin-polarised): 37 s on 16 vCPUs (AMD EPYC)."]}}